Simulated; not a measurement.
{"formula": "GdHg", "space_group": "Pm-3m", "property": "Bader charges", "method": {"name": "r²SCAN, with Bader's analysis of the density", "program": "our DFT code", "known_error": "In our tests on over 100 crystals, our DFT code's and VASP's mean charges of an element differed by 0.01 e in the median, and by about 0.3 e at most, in perchlorates, where our DFT code's match a calculation with all the electrons."}, "notes": ["A Bader charge is not an oxidation state: in a salt it's usually smaller, and in an alloy it also counts how the atoms share the space.", "Our own script averages the atoms' charges, and gives any maximum of the density on a bond between two like atoms of a non-metal or metalloid to those atoms.", "Electrons between the atoms, as in an electride, count as an atom's unless the density has a maximum there.", "The values leave out spin–orbit coupling.", "The remaining notes are on the crystal's structure and ground state.", "r²SCAN can choose the wrong magnetic order in a metal."], "structure": {"cell": {"a": 3.731}, "sites": [["Gd", "1a", 0, 0, 0], ["Hg", "1b", 0.5, 0.5, 0.5]], "relaxed_in": "r²SCAN", "starting_structure": "a measured one from the Crystallography Open Database"}, "values": {"mean_charges_e": {"Gd": 1.35, "Hg": -1.35}, "mean_basin_volumes_Å3": {"Gd": 20.3, "Hg": 31.6}}, "ground_state": {"method": "r²SCAN", "program": "our DFT code", "energy_above_hull_meV_per_atom": 0, "magnetic_order": "ferromagnetic"}, "run_times": {"this_property": ["Our DFT code, r²SCAN single point with Bader charges (2 atoms, 6,912 k-points, spin-polarised): 30 s on 4 vCPUs (AMD EPYC)."]}}